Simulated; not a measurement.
{"material": "amorphous Ge₃₃Se₆₇", "family": "infrared chalcogenide glasses", "design": {"base": "Se", "second": "Ge", "second_percent": 33, "third": null, "third_percent": 0, "fourth": null, "fourth_percent": 0}, "nominal_atomic_percent": {"Ge": 33.0, "Se": 67.0}, "method": "One cell of this glass, which learned potentials quenched from the melt and DFT then relaxed. One cell's values scatter about the glass's. The melts were cooled under a load, which was chosen to bring six trial glasses near their measured densities. So fast a quench leaves more disorder than a real glass has, and the composition may really crystallise or unmix. VASP then calculated the cells in r²SCAN+rVV10 at one k-point, without spin. A cell counts as relaxed if no force is over 0.15 eV/Å. A learned potential proposes how the ions follow a strain or a field, and directions in which it slides are pinned. That can leave one cell's modulus a fifth too high. The moduli are Voigt's averages, an upper bound. Neighbours are counted within 0.4 Å of the sum of their covalent radii but not across four-membered rings, and their means are over the atoms. The mean bond length averages each kind of bond's median. The formation energy is from the elements' crystals and molecules, whose runs had their own cutoff and k-meshes, with no correction. The electrons' responses are plain r²SCAN's. The spectrum is of independent electrons on a finer mesh, with the empty bands raised by HSE06's shift. Tauc's line is fitted where α is 100,000 to 400,000 per cm. The index is at 1550 nm, from that spectrum alone. The index leaves out the defects' absorption, below the Tauc gap or under 0.25 eV in r²SCAN. A nearly gapless cell's index can be a fifth from the others'.", "check_against_measurements": {"summary": "Against measurements on chalcogenide films and glasses, this method's mean error, and its root-mean-square error in a change, were: density 3% low and 4% (32 cases, and 1 with no value); Young's modulus 14% low and 20% (32 cases); index 7% high and 11% (18 cases); dielectric constant κ 4% high and 24% (8 cases, and 2 with no value); Tauc gap 22% low and 29% (27 cases). Over amorphous materials of all sorts, they were 1% high and 2% for 50 bond lengths, and 1% high and 13% for 53 coordination numbers. Between like materials the Tauc gap did no better than predicting no change. There were too few cases to judge dielectric constant κ. No formation energy or thermal conductivity was compared.", "properties": {"density": {"bar": "met", "least_change_taken_as_resolved": "10%"}, "Young's modulus": {"bar": "missed, with an error in a change of 20%, against a bar of 13% and 44% for predicting no change", "least_change_taken_as_resolved": "22%"}, "refractive index": {"bar": "missed, with an error in a change of 11%, against a bar of 3.5% and 22% for predicting no change", "least_change_taken_as_resolved": "13%"}, "mean bond length": {"bar": "missed, with an error in a change of 2.7% among films, against a bar of 2% and 22% for predicting no change", "least_change_taken_as_resolved": "4%"}, "mean coordination number": {"bar": "missed, with an error in a change of 13% (15% among films), against a bar of 10% and 69% for predicting no change", "least_change_taken_as_resolved": "17%"}}, "failed": {"Tauc gap, between like materials": "an error in a change of 29%, against a bar of 9% and 24% for predicting no change"}}, "atoms_in_the_cell": {"Ge": 33, "Se": 67}, "density_g_per_cm3": 4.105, "youngs_modulus_gpa": 14.386, "mean_coordination": 2.66, "mean_bond_length_angstrom": 2.384, "formation_energy_ev_per_atom": -0.183, "static_dielectric_constant": 8.169, "refractive_index": 2.458, "tauc_gap_ev": 1.434, "bulk_modulus_gpa": 12.47, "shear_modulus_gpa": 5.501, "electronic_dielectric_constant": 5.877, "hse06_gap_between_levels_at_gamma_ev": 1.803, "failures": [], "structure_from_the_learned_potential": {"cubic_cell_side_angstrom": 14.514, "positions_angstrom": {"Ge": [[1.361, 5.015, 5.699], [3.937, 0.758, 12.95], [10.156, 8.296, 12.164], [0.96, 2.784, 2.742], [12.076, 8.784, 0.563], [6.67, 5.993, 6.865], [8.376, 12.885, 4.132], [11.336, 0.425, 11.369], [7.07, 4.874, 0.171], [1.307, 8.357, 0.148], [3.516, 10.03, 2.828], [13.357, 10.142, 2.96], [2.037, 12.078, 7.838], [8.406, 11.414, 7.371], [10.118, 2.639, 13.881], [0.039, 6.888, 8.403], [13.799, 14.052, 8.465], [12.745, 1.958, 0.538], [8.619, 4.623, 3.451], [6.358, 11.519, 1.333], [0.39, 0.692, 12.278], [8.088, 6.121, 11.395], [8.476, 1.371, 4.806], [4.497, 9.081, 14.002], [2.734, 14.424, 9.723], [11.357, 6.527, 9.055], [13.903, 12.719, 5.373], [13.584, 7.916, 11.906], [3.657, 6.967, 5.088], [9.923, 4.523, 6.644], [9.882, 13.256, 9.217], [2.415, 7.235, 10.869], [3.434, 3.457, 0.953]], "Se": [[10.231, 14.271, 4.574], [10.228, 5.909, 12.394], [14.328, 11.368, 7.302], [10.572, 11.176, 8.339], [1.018, 4.743, 8.005], [6.708, 10.371, 8.646], [11.456, 3.937, 0.843], [12.149, 8.106, 2.837], [5.897, 4.804, 8.829], [13.394, 10.779, 0.664], [13.218, 13.586, 11.96], [1.233, 12.638, 3.828], [6.572, 5.03, 4.687], [12.722, 7.621, 7.193], [1.305, 7.365, 5.204], [9.531, 13.416, 11.556], [10.758, 4.774, 4.444], [14.249, 2.659, 13.348], [11.598, 4.182, 8.204], [1.426, 4.68, 1.399], [8.325, 10.741, 5.117], [8.496, 12.409, 1.806], [2.726, 14.334, 7.356], [5.645, 0.199, 14.473], [4.794, 0.464, 10.738], [4.567, 7.926, 3.092], [4.899, 11.95, 3.186], [1.272, 10.267, 4.005], [8.259, 2.422, 2.715], [3.372, 7.042, 14.043], [2.079, 12.192, 10.198], [1.647, 8.479, 8.817], [13.044, 6.905, 13.979], [7.896, 4.287, 9.875], [8.668, 6.022, 1.521], [6.261, 6.202, 12.911], [11.433, 0.563, 8.91], [13.885, 1.025, 2.334], [2.038, 13.91, 13.395], [8.514, 2.577, 6.858], [8.036, 13.737, 7.846], [10.915, 0.498, 0.069], [3.056, 1.671, 2.493], [4.984, 7.69, 6.925], [7.775, 2.803, 13.735], [3.578, 10.731, 6.669], [13.643, 5.977, 10.52], [2.831, 10.497, 0.565], [4.599, 10.161, 11.909], [12.085, 11.567, 4.376], [14.373, 3.517, 4.708], [6.618, 14.354, 4.766], [8.264, 8.436, 10.774], [5.307, 12.002, 7.66], [6.54, 9.226, 0.728], [5.307, 4.666, 1.752], [1.089, 1.584, 10.184], [3.662, 3.091, 13.123], [3.574, 4.583, 4.999], [9.891, 9.273, 14.32], [11.971, 9.416, 11.112], [10.906, 2.733, 11.617], [5.883, 12.484, 13.724], [1.098, 9.122, 12.205], [13.504, 0.354, 6.101], [4.678, 8.25, 10.558], [8.914, 6.689, 7.137]]}}, "structure_relaxed_by_dft": {"cubic_cell_side_angstrom": 14.597, "positions_angstrom": {"Ge": [[1.688, 5.05, 5.827], [4.005, 0.756, 12.992], [10.203, 8.357, 11.946], [1.093, 2.834, 2.799], [11.78, 9.015, 0.407], [6.89, 6.001, 6.856], [8.229, 12.978, 4.181], [11.527, 0.382, 11.365], [7.199, 4.889, 0.147], [1.377, 8.302, 0.296], [3.543, 9.945, 3.362], [12.833, 10.164, 3.039], [1.921, 12.142, 7.844], [8.17, 11.536, 7.507], [10.33, 2.685, 13.874], [0.194, 6.946, 8.475], [14.046, 14.233, 8.211], [12.893, 2.017, 0.58], [8.865, 4.691, 3.451], [6.362, 11.613, 1.354], [0.472, 0.666, 12.44], [8.183, 6.067, 11.405], [8.576, 1.395, 4.826], [4.434, 9.229, 14.285], [2.677, 14.488, 9.819], [11.598, 6.533, 9.034], [13.621, 12.672, 5.295], [13.675, 8.038, 11.97], [4.02, 6.96, 4.993], [10.182, 4.549, 6.634], [9.814, 13.312, 9.332], [2.444, 7.33, 11.032], [3.541, 3.436, 0.909]], "Se": [[10.175, 14.226, 4.698], [10.354, 6.016, 12.416], [14.185, 11.634, 7.428], [10.307, 11.147, 8.526], [1.24, 4.804, 8.13], [6.47, 10.571, 8.862], [11.627, 4.039, 0.733], [11.509, 8.238, 2.639], [6.065, 4.787, 8.767], [12.974, 11.033, 0.813], [13.363, 13.663, 12.125], [0.671, 12.313, 3.622], [6.867, 4.777, 4.788], [12.995, 7.627, 7.187], [1.65, 7.357, 5.255], [9.656, 13.552, 11.692], [10.995, 4.95, 4.441], [14.472, 2.65, 13.522], [11.889, 4.187, 8.172], [1.596, 4.744, 1.476], [7.956, 10.872, 5.266], [8.521, 12.451, 1.885], [2.498, 14.459, 7.43], [5.764, 0.254, 14.471], [4.803, 0.355, 10.764], [5.018, 7.978, 3.121], [4.906, 12.015, 3.135], [0.493, 9.968, 3.831], [8.671, 2.463, 2.718], [3.48, 7.089, 14.198], [1.958, 12.244, 10.221], [1.729, 8.596, 8.973], [12.934, 7.151, 14.041], [8.017, 4.223, 9.892], [8.772, 6.08, 1.503], [6.388, 6.264, 12.988], [11.528, 0.351, 8.924], [13.9, 1.22, 2.509], [2.144, 13.922, 13.454], [8.892, 2.545, 6.897], [7.963, 13.881, 7.987], [11.053, 0.561, 0.1], [3.086, 1.595, 2.35], [5.252, 7.728, 6.91], [8.014, 2.943, 13.6], [3.495, 10.926, 6.561], [13.795, 6.059, 10.588], [2.743, 10.402, 0.917], [4.483, 10.314, 12.157], [11.684, 11.416, 4.701], [0.194, 3.481, 4.893], [6.595, 0.026, 4.714], [8.336, 8.306, 10.505], [5.108, 12.165, 7.796], [6.583, 9.337, 0.702], [5.489, 4.49, 1.754], [1.19, 1.654, 10.412], [3.686, 3.099, 13.148], [3.875, 4.559, 5.102], [9.709, 9.473, 13.976], [12.097, 9.499, 11.012], [11.147, 2.697, 11.607], [5.927, 12.582, 13.792], [1.125, 9.174, 12.394], [13.439, 0.308, 5.876], [4.667, 8.433, 10.795], [9.125, 6.692, 7.14]]}}, "run_times": ["melt and quench on a learned NEP in LAMMPS, and an anneal on PET-MAD-S 1.6, 6 runs (100 atoms): 841 to 911 s each on 4 vCPUs (AMD EPYC).", "r²SCAN+rVV10 relaxation in VASP, 6 runs (100 atoms): 719 to 3,227 s each on 16 vCPUs (AMD EPYC, Intel Xeon).", "r²SCAN response to a field in VASP, 4 runs (100 atoms): 1,392 to 2,460 s each on 16 vCPUs (AMD EPYC).", "r²SCAN+rVV10 force constants in VASP, 4 runs (100 atoms): 354 to 859 s each on 16 vCPUs (AMD EPYC, Intel Xeon).", "r²SCAN+rVV10 elastic constants in VASP, 6 runs (100 atoms): 725 to 1,510 s each on 16 vCPUs (AMD EPYC, Intel Xeon).", "HSE06 levels in VASP, 4 runs (100 atoms): 120 to 255 s each on 16 vCPUs (AMD EPYC).", "r²SCAN optical spectrum in VASP, 4 runs (100 atoms): 504 to 810 s each on 16 vCPUs (AMD EPYC, Intel Xeon)."]}